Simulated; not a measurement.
{"formula": "Cs2Zn2CrTe4", "space_group": "C2/m", "property": "magnetic ground state among collinear orders", "method": {"name": "r²SCAN+rVV10", "program": "dft", "known_error": "On insulators without a U in our tests, it told rightly whether a magnet has a net moment or is an antiferromagnet in 124 of 135, missed measured ordered moments by 0.4 μB on average, and gave an order to 9 of 22 that really have none. Its competing phases and elements may have used any of our builds. Put on one zero, their energies agreed within 0.13 meV per atom in nine of ten, but about one magnetic run in fifty ended in another state."}, "notes": ["The moments are spins alone, and a site's is that within a sphere whose radius is about 0.4 of its atom's shortest bond.", "A label such as Te2 counts that element's sites, in the structure's order.", "The values with spin–orbit coupling rest on a further run, with no atom moved and the spins started along c. All the others leave it out.", "Without a U, the gap in r²SCAN+rVV10 of a compound with moments on an open d shell can be several times too narrow.", "r²SCAN puts the magnetic metals Cr, Fe and Co too low in energy beside many of their compounds, so this crystal's energy above the hull may be too high."], "caution": "Some of these results are doubtful; see the notes after them.", "values": {"magnetic_order": "antiferromagnetic", "kind_of_order_is_decided_in_this_method": true, "net_moment_μB_per_formula_unit": 0.0, "site_moments_μB": {"Cr": [3.78, -3.78], "Te2": [0.08, -0.08]}, "with_spin_orbit": {"sizes_of_spin_moments_μB": {"Cr": 3.78}}, "without_it_on_the_same_k_points": {"sizes_of_spin_moments_μB": {"Cr": 3.78}}, "list_of_orders": [{"order": "the ground state's order (spins opposed in none of the Cr–Cr pairs at 4.24 Å, all at 8.47 Å and all at 8.95 Å)", "energy_meV_per_magnetic_atom": -6.1}, {"order": "spins opposed in none of the Cr–Cr pairs at 4.24 Å, none at 8.47 Å and all at 8.95 Å", "energy_meV_per_magnetic_atom": -4.1}, {"order": "spins opposed in none of the Cr–Cr pairs at 4.24 Å, all at 8.47 Å and none at 8.95 Å", "energy_meV_per_magnetic_atom": -0.9}, {"order": "parallel spins", "energy_meV_per_magnetic_atom": 0}, {"order": "spins opposed in all of the Cr–Cr pairs at 4.24 Å, all at 8.47 Å and half at 8.95 Å", "energy_meV_per_magnetic_atom": 24}]}, "structure": {"cell": {"a": 17.391, "b": 4.238, "c": 8.474, "beta": 106.8}, "sites": [["Cs", "4i", 0.1245, 0, 0.544], ["Zn", "4i", 0.3283, 0, 0.0205], ["Cr", "2a", 0, 0, 0], ["Te", "4i", 0.2097, 0, 0.1764], ["Te", "4i", 0.4794, 0, 0.2021]], "relaxed_in": "r²SCAN+rVV10", "starting_structure": "a calculated one from the Alexandria database"}, "ground_state": {"method": "r²SCAN+rVV10", "program": "dft", "energy_above_hull_meV_per_atom": 26}, "notes_on_the_results": {"notes": ["By their coarse meshes of k-points, the list's energies can be several meV off.", "Spins are parallel out to 4.24 Å, and opposed in half of the Cr–Cr pairs at 8.48 Å and in all at 8.95 Å.", "This is the lowest state found from six collinear starts. The list's distances and energies, per Cr, are from rougher runs with fewer k-points, on the structure relaxed from parallel spins. With the full k-points, and relaxed only where that promised a gain, this state lies 5.4 meV per Cr below parallel spins. Relaxing this order promised next to no gain, so its structure is the one to which the parallel start relaxed. The list leaves out further states, from +24 up."]}}